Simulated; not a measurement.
{"formula": "BaTi6O12", "space_group": "C2/m", "property": "band gap", "method": {"name": "HSE06, without phonons or spin–orbit coupling", "program": "dft", "known_error": "In our tests on seven magnetic oxides of Ti or V, HSE06's gap was 0.9 to 2.2 eV wider than the measured one."}, "notes": ["Whether the gap is direct is left open, since the calculated cell is nearly 3 copies of a smaller one, whose bands it folds together.", "HSE06 can hold up moments and open a false gap in a compound that is really a metal, as many with one d electron or a mixed valence are.", "The remaining notes are on the crystal's structure and ground state.", "r²SCAN+U can choose the wrong magnetic order, or give one to a crystal that really has none.", "A U can give moments to a compound with one d electron that really has none, as it does the metal SrVO₃, and VO₂, whose ions really pair."], "caution": "The crystal's structure or ground state is in some doubt; see the notes after the results.", "structure": {"cell": {"a": 14.219, "b": 8.905, "c": 9.98, "beta": 133.34}, "sites": [["Ba", "4g", 0, 0.2232, 0], ["Ti", "4i", 0.1632, 0, 0.8194], ["Ti", "4i", 0.3518, 0, 0.5215], ["Ti", "8j", 0.1459, 0.1602, 0.4775], ["Ti", "8j", 0.1638, 0.3398, 0.8151], ["O", "4i", 0.1498, 0, 0.6159], ["O", "4i", 0.1579, 0, 0.3468], ["O", "4i", 0.1977, 0, 0.0514], ["O", "4i", 0.464, 0, 0.2843], ["O", "8j", 0.0402, 0.1669, 0.7252], ["O", "8j", 0.1554, 0.3345, 0.6151], ["O", "8j", 0.1621, 0.3373, 0.3589], ["O", "8j", 0.2076, 0.3379, 0.0552]], "relaxed_in": "r²SCAN+U (U = 1.4 eV on Ti)", "starting_structure": "a calculated one from the Materials Project"}, "values": {"band_gap_eV": 1.18, "gap_type": null, "least_direct_gap_eV": null, "sizes_of_the_largest_moments_within_atomic_spheres_μB": {"Ti": 0.33}}, "ground_state": {"method": "r²SCAN+U", "program": "dft", "energy_above_hull_meV_per_atom": 0, "band_gap_eV": 0.58, "magnetic_order": "ferromagnetic", "kind_of_order_is_decided_in_this_method": false}, "notes_on_the_results": {"notes": ["The remaining notes are on the crystal's structure and ground state.", "The magnetic order is undecided, since the lowest states are too close to rank with confidence."]}, "run_times": {"this_property": ["HSE06 single point with band energies (38 atoms, 16 k-points, bands at 6 k-points, spin-polarised): 2.2 min on 16 vCPUs (AMD EPYC)."]}}